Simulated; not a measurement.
{"formula": "Sr2YNbO6", "space_group": "Fm-3m", "property": "Bader charges", "method": {"name": "r²SCAN, with Bader's analysis of the density", "program": "our DFT code", "known_error": "In our tests on over 100 crystals, our DFT code's and VASP's mean charges of an element differed by 0.01 e in the median, and by about 0.3 e at most, in perchlorates, where our DFT code's match a calculation with all the electrons."}, "notes": ["A Bader charge is not an oxidation state: in a salt it's usually smaller, and in an alloy it also counts how the atoms share the space.", "Our own script averages the atoms' charges, and gives any maximum of the density on a bond between two like atoms of a non-metal or metalloid to those atoms.", "The remaining notes are on the crystal's structure and ground state.", "In a wide-gap oxide of Ti, V, Nb, Ta, Mo or W, the gap in r²SCAN is typically 0 to 15% below the measured edge of absorption, by our tests."], "values": {"mean_charges_e": {"Sr": 1.66, "Y": 2.2, "Nb": 2.89, "O": -1.4}, "mean_basin_volumes_Å3": {"Sr": 18.0, "Y": 11.4, "Nb": 8.6, "O": 14.9}}, "structure": {"cell": {"a": 8.344}, "sites": [["Sr", "8c", 0.25, 0.25, 0.25], ["Y", "4a", 0, 0, 0], ["Nb", "4b", 0.5, 0.5, 0.5], ["O", "24e", 0.263, 0, 0]], "relaxed_in": "r²SCAN", "starting_structure": "a calculated one from the Materials Project"}, "ground_state": {"method": "r²SCAN", "program": "our DFT code", "energy_above_hull_meV_per_atom": 69, "magnetic_order": "none"}, "notes_on_the_results": {"notes": ["The remaining notes are on the crystal's structure and ground state.", "The crystal lies 69 meV per atom above another structure of this formula, a measured one (COD 2100265) in space group P2_1/c."]}, "run_times": {"this_property": ["Our DFT code, r²SCAN single point with Bader charges (10 atoms, 7×7×7 k-mesh): 12 s on 4 vCPUs (Intel Xeon)."]}}